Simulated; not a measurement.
{"material": "amorphous SiO₂/largely crystalline HfO₂ with an oxide layer of 50% Bi and 50% Rb", "family": "dipole layers between amorphous silica and largely crystalline hafnia", "design": {"dopant": "Rb", "codopant": "Bi", "share": 50}, "added_cations_1e14_per_cm2": {"Bi": 3.63, "Rb": 3.63}, "method": "Learned potentials made this structure. NEP89 quenched the two films, and PET-MAD relaxed them, and then, with every mass set to 25 u, melted the middle of the stack at 5000 K, held it at 3200 K for 4.5 ps, cooled it to 1400 K in 9 ps and then to 100 K, and relaxed it. r²SCAN at 500 eV (PAW, Γ point, dipole correction) then relaxed it for up to 12 steps, towards 0.12 eV/Å. Atoms tagged 0 stayed where the potentials put them, and those tagged 2 moved as one body. The undoped stacks' and crystalline oxides' values were calculated beforehand in the DFT code, with the same PAW files. A threshold shift is the vacuum step of a blank, which is the same stack with a layer of HfO₂, less this stack's.", "check_against_measurements": "This method missed its check: for six elements, differences between mean shifts were 0.32 V off, where 0.25 was allowed and predicting no change gives 0.44. That supports a large change's direction, and not its size. The other quantities are unchecked. No measured shift was compared for Bi. No measured shift was compared for Rb.", "limits": "There is no silicon channel, gate metal or fixed charge, and the layer was put at the interface by hand. The potentials have no explicit long-range electrostatics. PET-MAD's energies favour large dipoles more than r²SCAN's do, so it probably exaggerates differences between layers. The slab's free faces can set its gap. The melt's height is fixed by an assumed volume for each oxide, which the added thickness mostly repeats.", "note": "This is one small glass. Its step scatters from glass to glass by 0.6 to 1.2 V, depending on the layer, so only the mean of many is a prediction. A state's shares are as the DFT code divides it among the atoms, and another division would give other shares.", "zero_of_the_shifts": "The blank only adds HfO₂ to HfO₂, which should shift nothing, yet its vacuum step lies 0.26 ± 0.05 V from that of the stack with no layer, for an unknown cause. So the zero of these shifts is unsure by about that much, and those from the blank were mostly more negative than the measured ones.", "threshold_shift_of_all_cells_V": {"mean": -1.422, "standard_error": 0.084, "cells": 125, "mean_from_the_stack_with_no_layer": -1.171}, "r2SCAN": {"vacuum_step_hafnia_less_silica_eV": 0.472, "slab_gap_eV": 3.596, "highest_filled_state_shares": {"Si": 0.0, "O": 0.95, "Hf": 0.05, "Bi": 0.0, "Rb": 0.0}, "lowest_empty_state_shares": {"Si": 0.29, "O": 0.67, "Hf": 0.0, "Bi": 0.01, "Rb": 0.03}, "threshold_shift_V": -2.494, "largest_force_left_eV_per_angstrom": 0.108, "dopants": {"Bi": {"effective_coordination_number": 3.77, "oxygen_bond_angstrom": 2.177, "share_of_its_oxygens_on_Si": 0.5, "share_of_its_oxygens_on_Hf": 0.43}, "Rb": {"effective_coordination_number": 5.49, "oxygen_bond_angstrom": 2.929, "share_of_its_oxygens_on_Si": 0.77, "share_of_its_oxygens_on_Hf": 0.18}}, "Si_O_Si_bridges": 44, "oxygens_on_one_Si": 8, "O_O_bonds": 0}, "structure_from_the_learned_potentials": {"cell_angstrom": [10.5, 10.5, 30.0], "elements": "Si O Si O Si O Si Si O O O Si O Si O O O Si O O O O Si O Si O O O O Si O O O O O O Si Si Si Si Si O O O O O Si O O O O O O O O O Si O O O Si Si O O O Si O Si O O Si Si O O Hf Hf O O Hf O Hf O O O O Hf Hf O Hf O Hf O O Hf O O O O O Hf O Hf O O O O Hf O O O O Hf O O Hf O O Hf Hf O O Hf O Hf Hf O Hf O O O Hf O O O Hf O O O O O O Hf Hf O O Bi Bi O Rb O O Rb Bi Rb O Bi O Rb O O", "tags": "0101000011111101111111011001100100101110100001111000001000010100110100101212211221211221122211122111212111112212111122111222121212212212221212221111111111111111", "positions_angstrom": [[3.743, 9.258, 7.493], [1.396, 6.542, 18.912], [0.996, 9.025, 6.651], [3.195, 1.99, 10.942], [5.669, 6.847, 7.659], [3.729, 0.395, 7.706], [1.188, 6.043, 6.332], [9.689, 3.949, 6.101], [8.988, 1.305, 13.315], [1.173, 8.283, 10.738], [7.757, 6.341, 13.289], [8.742, 1.253, 9.54], [1.962, 6.113, 11.611], [1.648, 4.647, 11.016], [6.398, 7.084, 9.084], [8.464, 8.925, 13.54], [2.691, 1.124, 14.773], [7.932, 4.892, 12.554], [0.313, 4.614, 10.109], [8.629, 0.09, 10.713], [5.2, 3.514, 11.23], [1.019, 0.903, 12.265], [3.985, 4.706, 6.453], [6.774, 1.497, 11.982], [4.007, 0.709, 13.905], [5.349, 4.508, 5.528], [6.988, 3.467, 7.361], [8.86, 2.428, 10.676], [4.81, 2.112, 13.539], [10.188, 5.199, 8.766], [9.614, 4.097, 7.728], [2.08, 0.036, 10.064], [8.946, 6.193, 9.051], [3.477, 3.138, 6.692], [1.368, 3.732, 12.307], [4.702, 2.614, 8.774], [0.336, 4.022, 13.565], [8.549, 7.678, 12.628], [4.029, 3.105, 10.19], [4.295, 1.884, 7.389], [5.87, 2.739, 12.507], [2.595, 9.152, 6.344], [4.532, 5.652, 7.704], [8.241, 4.316, 5.395], [0.747, 9.041, 8.262], [2.964, 4.327, 10.09], [1.073, 7.398, 12.088], [7.821, 7.768, 11.095], [10.015, 7.046, 12.248], [8.18, 1.117, 6.357], [0.695, 7.567, 5.985], [9.844, 1.242, 8.366], [0.072, 10.287, 6.163], [0.232, 5.026, 5.514], [3.524, 0.019, 12.466], [2.716, 5.594, 5.928], [6.854, 4.629, 6.21], [5.634, 1.477, 6.577], [7.288, 1.22, 8.768], [6.764, 3.923, 13.176], [9.772, 1.103, 6.715], [8.412, 1.312, 11.863], [5.046, 8.304, 7.156], [3.22, 8.6, 8.886], [7.526, 5.212, 10.976], [7.696, 6.545, 10.028], [6.85, 6.189, 6.72], [1.763, 9.076, 9.513], [0.929, 5.877, 7.943], [10.278, 2.436, 5.917], [2.389, 0.718, 11.495], [7.044, 1.832, 7.272], [6.9, 1.322, 20.7], [3.046, 3.03, 22.592], [5.4, 1.332, 19.183], [1.797, 6.521, 24.178], [5.9, 4.776, 24.602], [6.667, 6.404, 18.843], [2.765, 9.972, 20.471], [0.651, 4.772, 24.605], [1.798, 3.024, 24.178], [4.088, 9.871, 18.977], [8.296, 3.023, 22.593], [4.182, 1.286, 20.848], [9.352, 4.228, 12.871], [9.709, 8.272, 23.074], [7.048, 3.024, 24.179], [5.396, 8.471, 17.1], [2.782, 3.06, 20.44], [0.653, 8.272, 24.599], [4.46, 8.276, 23.074], [5.575, 10.025, 22.789], [4.195, 4.782, 20.976], [5.483, 4.772, 19.403], [1.675, 1.301, 20.478], [0.653, 1.274, 24.601], [8.294, 6.527, 22.592], [1.497, 3.244, 18.764], [4.196, 6.456, 18.984], [5.484, 8.227, 19.136], [3.094, 4.777, 24.55], [8.041, 6.52, 20.432], [0.323, 6.52, 22.789], [4.128, 3.19, 18.952], [1.658, 4.786, 20.777], [4.201, 8.242, 20.91], [8.028, 10.104, 20.402], [1.006, 1.245, 17.095], [0.325, 3.024, 22.788], [3.044, 10.023, 22.591], [0.443, 2.784, 14.592], [9.71, 4.772, 23.075], [9.459, 4.779, 20.935], [6.598, 10.165, 18.874], [0.255, 1.222, 19.012], [9.44, 1.26, 20.874], [8.345, 1.277, 24.55], [1.796, 10.022, 24.176], [0.213, 8.237, 19.391], [1.398, 9.83, 18.928], [4.307, 1.216, 17.216], [9.71, 1.274, 23.075], [5.902, 1.274, 24.604], [7.046, 6.525, 24.177], [8.081, 2.978, 20.432], [3.095, 8.274, 24.549], [2.829, 6.535, 20.465], [3.094, 1.276, 24.544], [6.977, 8.283, 20.561], [8.342, 4.775, 24.547], [4.46, 4.775, 23.075], [9.432, 6.51, 18.955], [8.345, 8.275, 24.55], [8.294, 10.026, 22.593], [0.218, 4.802, 19.354], [5.574, 3.024, 22.79], [3.045, 6.524, 22.592], [5.903, 8.277, 24.601], [9.497, 3.042, 18.959], [0.321, 10.023, 22.789], [6.947, 4.756, 20.784], [4.462, 1.274, 23.073], [7.048, 10.024, 24.18], [5.574, 6.526, 22.787], [4.868, 10.155, 14.748], [3.775, 9.695, 16.657], [1.979, 6.804, 15.193], [1.757, 8.03, 13.387], [5.821, 9.777, 10.503], [0.711, 5.35, 14.377], [3.739, 6.033, 14.783], [7.47, 10.167, 15.816], [2.566, 2.521, 16.655], [4.665, 6.453, 12.333], [9.449, 8.274, 20.943], [0.352, 0.72, 14.231], [9.419, 10.011, 18.893], [6.276, 6.183, 15.874], [6.612, 3.051, 18.876], [1.65, 8.227, 20.831]]}, "structure_after_r2SCAN": {"cell_angstrom": [10.5, 10.5, 30.0], "elements": "Si O Si O Si O Si Si O O O Si O Si O O O Si O O O O Si O Si O O O O Si O O O O O O Si Si Si Si Si O O O O O Si O O O O O O O O O Si O O O Si Si O O O Si O Si O O Si Si O O Hf Hf O O Hf O Hf O O O O Hf Hf O Hf O Hf O O Hf O O O O O Hf O Hf O O O O Hf O O O O Hf O O Hf O O Hf Hf O O Hf O Hf Hf O Hf O O O Hf O O O Hf O O O O O O Hf Hf O O Bi Bi O Rb O O Rb Bi Rb O Bi O Rb O O", "tags": "0101000011111101111111011001100100101110100001111000001000010100110100101212211221211221122211122111212111112212111122111222121212212212221212221111111111111111", "positions_angstrom": [[3.743, 9.258, 7.493], [1.304, 6.389, 18.489], [0.996, 9.025, 6.651], [3.014, 2.155, 10.832], [5.669, 6.847, 7.659], [3.729, 0.395, 7.706], [1.188, 6.043, 6.332], [9.689, 3.949, 6.101], [8.971, 1.329, 13.324], [1.258, 8.46, 10.829], [7.796, 6.325, 13.228], [8.743, 1.245, 9.543], [1.934, 6.214, 11.561], [1.683, 4.73, 10.997], [6.398, 7.084, 9.084], [8.296, 8.963, 13.453], [2.669, 1.075, 14.51], [7.954, 4.879, 12.497], [0.346, 4.612, 10.09], [8.651, 0.076, 10.702], [5.203, 3.494, 11.183], [0.961, 0.919, 12.157], [3.985, 4.706, 6.453], [6.789, 1.484, 11.928], [3.988, 0.684, 13.662], [5.349, 4.508, 5.528], [6.988, 3.467, 7.361], [8.875, 2.417, 10.668], [4.806, 2.107, 13.446], [10.188, 5.199, 8.766], [9.614, 4.097, 7.728], [2.026, 0.162, 9.883], [8.946, 6.193, 9.051], [3.477, 3.138, 6.692], [1.434, 3.828, 12.3], [4.702, 2.614, 8.774], [0.347, 4.057, 13.522], [8.526, 7.703, 12.594], [4.006, 3.177, 10.154], [4.295, 1.884, 7.389], [5.894, 2.727, 12.446], [2.595, 9.152, 6.344], [4.532, 5.652, 7.704], [8.241, 4.316, 5.395], [0.747, 9.041, 8.262], [3.031, 4.481, 10.076], [1.106, 7.499, 12.131], [7.827, 7.754, 11.055], [10.036, 7.188, 12.248], [8.18, 1.117, 6.357], [0.695, 7.567, 5.985], [9.844, 1.242, 8.366], [0.072, 10.287, 6.163], [0.232, 5.026, 5.514], [3.526, 0.093, 12.179], [2.716, 5.594, 5.928], [6.854, 4.629, 6.21], [5.634, 1.477, 6.577], [7.288, 1.22, 8.768], [6.795, 3.903, 13.121], [9.772, 1.103, 6.715], [8.433, 1.294, 11.863], [5.046, 8.304, 7.156], [3.22, 8.6, 8.886], [7.506, 5.191, 10.928], [7.69, 6.534, 10.012], [6.85, 6.189, 6.72], [1.772, 9.138, 9.505], [0.929, 5.877, 7.943], [10.278, 2.436, 5.917], [2.304, 0.813, 11.339], [7.044, 1.832, 7.272], [6.805, 1.172, 20.313], [2.932, 2.878, 22.185], [5.317, 1.17, 18.827], [1.683, 6.37, 23.772], [5.787, 4.625, 24.195], [6.564, 6.263, 18.463], [2.651, 9.825, 20.077], [0.537, 4.621, 24.198], [1.684, 2.872, 23.772], [3.995, 9.769, 18.601], [8.182, 2.872, 22.186], [4.068, 1.152, 20.46], [9.383, 4.23, 12.776], [9.595, 8.12, 22.667], [6.934, 2.873, 23.772], [5.259, 8.322, 16.733], [2.674, 2.928, 20.064], [0.539, 8.121, 24.192], [4.346, 8.124, 22.667], [5.461, 9.874, 22.382], [4.077, 4.618, 20.562], [5.389, 4.624, 19.016], [1.567, 1.166, 20.058], [0.539, 1.123, 24.194], [8.181, 6.376, 22.185], [1.43, 3.152, 18.355], [4.089, 6.294, 18.583], [5.377, 8.076, 18.767], [2.98, 4.626, 24.144], [7.939, 6.374, 20.038], [0.209, 6.369, 22.382], [4.013, 3.028, 18.543], [1.53, 4.648, 20.386], [4.08, 8.095, 20.491], [7.937, 9.945, 20.007], [1.017, 1.144, 16.74], [0.212, 2.873, 22.381], [2.93, 9.872, 22.184], [0.47, 2.81, 14.53], [9.596, 4.621, 22.668], [9.338, 4.625, 20.517], [6.506, 10.004, 18.495], [0.148, 1.052, 18.621], [9.341, 1.103, 20.459], [8.231, 1.126, 24.143], [1.682, 9.871, 23.769], [0.117, 8.083, 18.983], [1.308, 9.671, 18.518], [4.328, 1.11, 16.837], [9.596, 1.123, 22.668], [5.788, 1.123, 24.197], [6.932, 6.374, 23.77], [7.987, 2.831, 20.03], [2.981, 8.123, 24.142], [2.716, 6.382, 20.061], [2.98, 1.125, 24.137], [6.866, 8.132, 20.179], [8.228, 4.624, 24.14], [4.346, 4.624, 22.668], [9.331, 6.361, 18.552], [8.231, 8.123, 24.144], [8.18, 9.874, 22.186], [0.106, 4.663, 18.95], [5.46, 2.873, 22.383], [2.931, 6.373, 22.185], [5.789, 8.126, 24.194], [9.419, 2.876, 18.554], [0.207, 9.872, 22.382], [6.833, 4.608, 20.39], [4.348, 1.123, 22.666], [6.934, 9.873, 23.773], [5.46, 6.375, 22.38], [4.832, 10.058, 14.414], [3.698, 9.626, 16.307], [2.046, 6.674, 15.216], [1.805, 8.028, 13.466], [5.857, 9.727, 10.596], [0.611, 5.404, 14.351], [3.7, 5.77, 14.639], [7.366, 10.245, 15.65], [2.596, 2.513, 16.452], [4.668, 6.403, 12.276], [9.337, 8.132, 20.522], [0.399, 0.726, 14.205], [9.325, 9.873, 18.472], [6.3, 6.041, 15.657], [6.517, 2.905, 18.488], [1.534, 8.07, 20.421]]}, "run_times": ["melt and quench of 2 cells with the learned potential PET-MAD, 64 runs (160 atoms): 1,852 to 6,949 s each on 4 vCPUs (AMD EPYC, Intel Xeon).", "r²SCAN relaxation, 125 runs (160 atoms): 99 to 931 s each on 16 vCPUs (AMD EPYC, Intel Xeon).", "HSE06 single point, 3 runs (160 atoms): 389 to 431 s each on 16 vCPUs (AMD EPYC)."]}